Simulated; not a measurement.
{"material": "TaRu on InAlP₂(110)", "family": "metallic compounds on III–V and II–VI semiconductors", "design": {"semiconductor": "InAlP2", "face": "(110)", "contact": "TaRu"}, "name": "TaRu on InAlP₂(110)", "semiconductor": "InAlP2", "semiconductor_face": "(110)", "contact": "TaRu", "contact_structure": "relaxed from COD 1523017", "contact_space_group": "P4/mmm", "spin": "none, so any magnetic order is left out", "terminating_element": null, "segregated_element": null, "method": "Periodic cells of alternating semiconductor and contact, each with two interfaces and its own orientation of the contact, which takes the strain. The learned potential PET-MAD chose each cell's endings and arrangement. Our DFT code then relaxed all but the semiconductor's middle in r²SCAN (PAW, 480 eV). A barrier joins r²SCAN's Fermi level to the bulk's HSE06 band edges through the electrostatic potential in that middle, with spin–orbit coupling in the valence edge. It and the interface energy are means of the cell's two interfaces. The interface energy is against the bulk semiconductor and the strained contact, whose strain energy is the learned potential's, at the chemical potentials given, which are in the middle of any range that is left free, and against the pure element for any added atoms. That with no reservoir has each cell at the potentials that favour it least, of those that the two crystals allow with the difference between the two mixed elements held as given. A relaxation has settled once its forces are under 0.12 eV/Å and the next step promises under 0.03 eV, or once they are under 0.35 eV/Å and two steps have gained under 0.03 eV.", "check_against_measurements": {"summary": "This method failed its comparison with measurements on such contacts. Against 47 published barriers of cleanly laid contacts on III–V crystals, nearly all pure metals and two on an antimony-covered face, it was 0.30 eV off (root mean square), and 0.19 eV too low on average. The difference between two contacts on one crystal was 0.22 eV off, which is worse than the 0.17 eV of predicting none, though the difference between two semiconductors under one metal did beat that. These compounds, the ordered alloys and interface energies are unchecked. So these values are this method's, and aren't known to be a real contact's.", "properties": {}}, "notes": ["every interface is clean and at 0 K; the search lets the outer 3 to 4 Å of each crystal mix, which for a reactive metal can take up most or all of the contact, as that may be only 11 Å thick", "the search is short and can miss the lowest arrangement, and the barriers have no image lowering or band bending", "the k-mesh is shifted to leave out the zone's centre, so states at a band's very edge aren't sampled; a negative barrier means that the Fermi level lies in the band, and its size is rough", "VASP supplied the band edges' small steps from the k-mesh to the true extrema, and the spin–orbit shift", "the two mixed elements' chemical potentials differ as the energies of formation of InP and AlP do, or as nearly as the contact allows", "InAlP₂ is an ordered crystal, which stands for the alloy with equal parts"], "caution": "Some of these results are doubtful; see the notes after them.", "electron_barrier_eV": 1.15, "hole_barrier_eV": 1.09, "hse06_band_gap_eV": 2.23, "interface_energy_J_per_m2": 0.48, "interface_energy_with_no_reservoir_J_per_m2": 0.84, "values_are": "means over the cells", "cells_without_a_result": 0, "barrier_standard_error_eV": 0.07, "barrier_standard_error_is": "from the 0.14 eV by which such a contact's cells usually scatter", "chemical_potentials_against_the_elements_eV": {"In": -0.36, "Al": -1.1, "P": -0.36, "Ta": -0.35, "Ru": -0.35}, "cells": [{"contact_face": "(100)", "contact_strains_percent": [1.6, -3.2], "area_angstrom2": 91.3, "formula": "Al31In28P61Ru45Ta36", "electron_barrier_eV": 1.06, "hole_barrier_eV": 1.18, "interface_energy_J_per_m2": 0.42, "rough_electron_barriers_at_the_semiconductors_upper_and_lower_faces_from_the_field_in_its_middle_eV": [0.99, 1.12], "k_mesh": [4, 4, 1], "largest_force_eV_per_angstrom": 0.117, "relaxation_settled": true, "thickest_mixed_layer_angstrom": 0.0, "contact_atoms": 81, "contact_atoms_over_3.6_angstrom_from_the_semiconductors": 45, "structure_from_the_learned_potential": {"lattice_angstrom": [[8.024, 5.692, 0.0], [-8.024, 5.692, 0.0], [1.463, 3.663, 43.447]], "species": ["Ru", "Ru", "Ru", "Ru", "Ru", "Ru", "Ru", "Ru", "Ru", "Ta", "Ta", "Ta", "Ta", "Ta", "Ta", "Ta", "Ta", "Ta", "Ru", "Ru", "Ru", "Ru", "Ru", "Ru", "Ru", "Ru", "Ru", "P", "P", "P", "P", "Al", "Al", "Al", "Al", "In", "In", "P", "In", "In", "P", "P", "P", "P", "P", "P", "Al", "Al", "Al", "P", "Al", "In", "In", "In", "In", "P", "P", "P", "P", "Al", "P", "Al", "P", "Al", "P", "Al", "P", "In", "In", "In", "In", "P", "P", "P", "P", "Al", "P", "Al", "P", "Al", "P", "Al", "P", "In", "In", "In", "In", "P", "P", "P", "P", "Al", "P", "Al", "P", "Al", "P", "Al", "P", "In", "In", "In", "In", "P", "P", "P", "P", "Al", "P", "Al", "P", "Al", "P", "Al", "P", "P", "P", "P", "P", "In", "In", "In", "In", "Al", "P", "Al", "Al", "P", "Al", "P", "P", "P", "P", "In", "In", "P", "P", "In", "In", "P", "Al", "Al", "Al", "P", "P", "P", "P", "Ru", "Ru", "Ru", "Ru", "Ru", "Ru", "Ru", "Ru", "Ru", "Ta", "Ta", "Ta", "Ta", "Ta", "Ta", "Ta", "Ta", "Ta", "Ru", "Ru", "Ru", "Ru", "Ru", "Ru", "Ru", "Ru", "Ru", "Ta", "Ta", "Ta", "Ta", "Ta", "Ta", "Ta", "Ta", "Ta", "Ru", "Ru", "Ru", "Ru", "Ru", "Ru", "Ru", "Ru", "Ru", "Ta", "Ta", "Ta", "Ta", "Ta", "Ta", "Ta", "Ta", "Ta"], "cartesian_positions_angstrom": [[2.096, 4.843, -18.753], [-4.354, 7.718, -18.675], [0.44, 7.442, -18.722], [-1.286, 9.938, -18.671], [-2.567, 5.143, -18.606], [-6.865, 5.957, -18.604], [2.96, 9.128, -18.641], [4.778, 6.642, -18.625], [-0.77, 2.703, -18.542], [-1.908, 7.484, -17.363], [1.638, 2.533, -17.165], [-0.149, 5.053, -17.16], [4.317, 4.289, -17.325], [2.479, 6.956, -17.163], [-4.559, 5.533, -16.972], [0.669, 9.572, -16.854], [-2.793, 3.044, -16.681], [6.954, 6.28, -16.712], [2.097, 4.689, -15.706], [-1.76, 9.493, -15.75], [-2.214, 5.524, -15.654], [0.275, 7.193, -15.694], [-0.274, 3.01, -15.588], [-4.128, 7.823, -15.632], [-6.55, 6.202, -15.582], [4.43, 6.364, -15.65], [2.82, 8.989, -15.56], [-1.828, 1.623, -14.374], [1.831, 2.528, -14.394], [-1.959, 7.539, -14.386], [2.371, 6.836, -14.382], [-0.356, 10.914, -14.158], [-4.459, 5.542, -14.169], [-0.013, 5.158, -14.158], [4.223, 4.33, -14.207], [2.065, 8.507, -12.324], [-2.015, 2.934, -12.15], [-4.034, 4.491, -12.052], [-1.944, 8.348, -11.935], [1.97, 2.93, -11.886], [-0.006, 9.984, -11.998], [-0.025, 4.486, -11.894], [4.107, 4.251, -11.868], [6.031, 7.019, -10.133], [2.036, 7.031, -10.159], [-6.04, 6.931, -10.025], [-0.025, 11.349, -10.048], [4.035, 5.731, -10.039], [-4.028, 5.657, -9.979], [-2.007, 6.906, -9.906], [0.042, 5.735, -9.931], [-1.99, 2.827, -8.054], [2.003, 8.51, -8.069], [2.025, 2.834, -8.021], [-2.022, 8.571, -7.993], [0.003, 10.088, -8.028], [4.004, 4.428, -8.033], [-4.014, 4.362, -8.001], [0.026, 4.378, -7.993], [-4.012, 5.692, -6.018], [2.006, 6.986, -6.018], [-8.024, 5.692, -6.018], [-2.006, 6.986, -6.018], [0.0, 5.692, -6.018], [6.018, 6.986, -6.018], [4.012, 5.692, -6.018], [-6.018, 6.986, -6.018], [2.006, 8.538, -4.012], [-2.006, 8.538, -4.012], [-2.006, 2.846, -4.012], [2.006, 2.846, -4.012], [-4.012, 4.398, -4.012], [0.0, 10.09, -4.012], [0.0, 4.398, -4.012], [4.012, 4.398, -4.012], [-4.012, 5.692, -2.006], [2.006, 6.986, -2.006], [-8.024, 5.692, -2.006], [-2.006, 6.986, -2.006], [0.0, 5.692, -2.006], [6.018, 6.986, -2.006], [4.012, 5.692, -2.006], [-6.018, 6.986, -2.006], [2.006, 8.538, 0.0], [-2.006, 8.538, 0.0], [-2.006, 2.846, 0.0], [2.006, 2.846, 0.0], [-4.012, 4.398, 0.0], [0.0, 10.09, 0.0], [0.0, 4.398, 0.0], [4.012, 4.398, 0.0], [-4.012, 5.692, 2.006], [2.006, 6.986, 2.006], [-8.024, 5.692, 2.006], [-2.006, 6.986, 2.006], [0.0, 5.692, 2.006], [6.018, 6.986, 2.006], [4.012, 5.692, 2.006], [-6.018, 6.986, 2.006], [2.006, 8.538, 4.012], [-2.006, 8.538, 4.012], [-2.006, 2.846, 4.012], [2.006, 2.846, 4.012], [-4.012, 4.398, 4.012], [0.0, 10.09, 4.012], [0.0, 4.398, 4.012], [4.012, 4.398, 4.012], [-4.012, 5.692, 6.018], [2.006, 6.986, 6.018], [-8.024, 5.692, 6.018], [-2.006, 6.986, 6.018], [0.0, 5.692, 6.018], [6.018, 6.986, 6.018], [4.012, 5.692, 6.018], [-6.018, 6.986, 6.018], [-4.008, 4.368, 7.989], [-0.016, 10.055, 8.003], [4.011, 4.395, 8.023], [-0.012, 4.433, 8.072], [1.984, 2.887, 7.977], [-1.997, 2.846, 8.012], [-2.01, 8.508, 8.053], [1.997, 8.508, 8.06], [-4.002, 5.727, 9.924], [-6.042, 6.916, 9.88], [-0.037, 11.365, 9.972], [3.982, 5.672, 10.028], [5.978, 6.954, 10.017], [0.019, 5.703, 10.114], [-1.978, 6.989, 10.113], [1.998, 7.012, 10.157], [-4.074, 4.513, 11.903], [3.994, 4.249, 11.922], [-2.125, 2.898, 11.916], [2.055, 2.615, 11.931], [0.053, 4.176, 12.004], [-0.049, 10.221, 12.044], [1.964, 8.65, 12.138], [-1.933, 8.51, 12.192], [0.219, 4.333, 14.23], [-4.037, 5.179, 14.177], [4.129, 4.793, 14.211], [-0.437, 11.247, 14.203], [2.144, 1.712, 14.319], [-1.785, 6.905, 14.289], [-2.328, 2.504, 14.399], [2.027, 7.693, 14.507], [-0.164, 2.244, 15.536], [0.387, 6.312, 15.438], [-1.331, 9.046, 15.468], [-1.854, 4.667, 15.573], [2.212, 3.798, 15.546], [3.766, 8.782, 15.655], [5.484, 6.256, 15.623], [-3.793, 7.237, 15.656], [-6.242, 5.547, 15.716], [2.942, 6.312, 16.569], [1.152, 8.818, 16.658], [4.678, 3.896, 16.861], [-1.504, 6.987, 16.996], [7.476, 5.609, 17.028], [0.303, 4.337, 17.118], [-4.166, 5.09, 17.327], [2.06, 1.845, 17.286], [-2.377, 2.624, 17.321], [0.756, 6.647, 18.462], [3.146, 8.344, 18.504], [-1.051, 9.172, 18.582], [2.657, 4.221, 18.532], [5.156, 5.989, 18.597], [-6.599, 5.152, 18.672], [-3.52, 7.437, 18.621], [-1.736, 4.867, 18.643], [-0.218, 2.047, 18.69], [4.786, 3.776, 20.116], [2.274, 1.647, 20.115], [7.279, 5.789, 20.354], [2.948, 6.287, 20.048], [0.476, 4.277, 20.083], [-2.488, 2.626, 20.309], [1.126, 8.795, 20.113], [-1.381, 6.92, 20.14], [-4.114, 4.963, 20.159], [-1.033, 9.094, 21.722], [-3.436, 7.284, 21.704], [-6.528, 5.17, 21.708], [4.958, 5.82, 21.714], [2.597, 4.022, 21.696], [0.132, 2.256, 21.704], [3.175, 8.322, 21.674], [0.788, 6.554, 21.711], [-1.589, 4.789, 21.688], [4.804, 3.664, 23.282], [2.29, 1.689, 23.135], [7.386, 5.699, 23.301], [2.93, 6.281, 23.311], [0.434, 4.3, 23.332], [-2.248, 2.36, 23.082], [1.126, 8.856, 23.395], [-1.395, 6.8, 23.335], [-3.973, 4.839, 22.964]]}, "structure_relaxed_in_r2scan": {"lattice_angstrom": [[8.024, 5.692, 0.0], [-8.024, 5.692, 0.0], [1.46, 3.772, 43.514]], "species": ["Ru", "Ru", "Ru", "Ru", "Ru", "Ru", "Ru", "Ru", "Ru", "Ta", "Ta", "Ta", "Ta", "Ta", "Ta", "Ta", "Ta", "Ta", "Ru", "Ru", "Ru", "Ru", "Ru", "Ru", "Ru", "Ru", "Ru", "P", "P", "P", "P", "Al", "Al", "Al", "Al", "In", "In", "P", "In", "In", "P", "P", "P", "P", "P", "P", "Al", "Al", "Al", "P", "Al", "In", "In", "In", "In", "P", "P", "P", "P", "Al", "P", "Al", "P", "Al", "P", "Al", "P", "In", "In", "In", "In", "P", "P", "P", "P", "Al", "P", "Al", "P", "Al", "P", "Al", "P", "In", "In", "In", "In", "P", "P", "P", "P", "Al", "P", "Al", "P", "Al", "P", "Al", "P", "In", "In", "In", "In", "P", "P", "P", "P", "Al", "P", "Al", "P", "Al", "P", "Al", "P", "P", "P", "P", "P", "In", "In", "In", "In", "Al", "P", "Al", "Al", "P", "Al", "P", "P", "P", "P", "In", "In", "P", "P", "In", "In", "P", "Al", "Al", "Al", "P", "P", "P", "P", "Ru", "Ru", "Ru", "Ru", "Ru", "Ru", "Ru", "Ru", "Ru", "Ta", "Ta", "Ta", "Ta", "Ta", "Ta", "Ta", "Ta", "Ta", "Ru", "Ru", "Ru", "Ru", "Ru", "Ru", "Ru", "Ru", "Ru", "Ta", "Ta", "Ta", "Ta", "Ta", "Ta", "Ta", "Ta", "Ta", "Ru", "Ru", "Ru", "Ru", "Ru", "Ru", "Ru", "Ru", "Ru", "Ta", "Ta", "Ta", "Ta", "Ta", "Ta", "Ta", "Ta", "Ta"], "cartesian_positions_angstrom": [[1.974, 4.775, -18.783], [-4.356, 7.782, -18.73], [0.409, 7.434, -18.78], [-1.247, 9.996, -18.706], [-2.51, 5.254, -18.682], [-6.829, 6.007, -18.662], [2.976, 9.189, -18.717], [4.836, 6.735, -18.659], [-0.66, 2.855, -18.608], [-1.956, 7.617, -17.433], [1.645, 2.583, -17.163], [-0.18, 5.164, -17.137], [4.315, 4.368, -17.358], [2.475, 6.991, -17.253], [-4.56, 5.591, -17.021], [0.673, 9.601, -16.926], [-2.781, 3.117, -16.763], [6.99, 6.32, -16.749], [2.091, 4.784, -15.697], [-1.768, 9.542, -15.759], [-2.22, 5.649, -15.692], [0.25, 7.248, -15.696], [-0.246, 3.125, -15.578], [-4.136, 7.919, -15.666], [-6.53, 6.264, -15.622], [4.399, 6.451, -15.682], [2.869, 9.0, -15.758], [-1.818, 1.71, -14.503], [1.851, 2.6, -14.386], [-1.982, 7.605, -14.364], [2.348, 6.923, -14.391], [-0.285, 10.887, -14.206], [-4.47, 5.586, -14.204], [-0.013, 5.254, -14.141], [4.219, 4.423, -14.224], [2.052, 8.418, -12.234], [-2.003, 2.915, -12.184], [-4.058, 4.458, -12.122], [-1.945, 8.372, -11.932], [1.966, 2.976, -11.878], [0.012, 9.994, -12.022], [-0.045, 4.514, -11.906], [4.109, 4.291, -11.884], [6.039, 7.03, -10.139], [2.026, 7.005, -10.082], [-6.036, 6.949, -10.043], [-0.012, 11.355, -10.064], [4.048, 5.734, -10.032], [-4.037, 5.646, -10.032], [-2.026, 6.915, -9.917], [0.014, 5.73, -9.917], [-1.996, 2.826, -8.063], [2.001, 8.531, -8.047], [2.026, 2.829, -8.035], [-2.026, 8.564, -8.001], [-0.007, 10.092, -8.032], [4.005, 4.424, -8.03], [-4.013, 4.374, -8.019], [0.019, 4.368, -7.984], [-4.012, 5.692, -6.018], [2.006, 6.986, -6.018], [-8.024, 5.692, -6.018], [-2.006, 6.986, -6.018], [0.0, 5.692, -6.018], [6.018, 6.986, -6.018], [4.012, 5.692, -6.018], [-6.018, 6.986, -6.018], [2.006, 8.538, -4.012], [-2.006, 8.538, -4.012], [-2.006, 2.846, -4.012], [2.006, 2.846, -4.012], [-4.012, 4.398, -4.012], [0.0, 10.09, -4.012], [0.0, 4.398, -4.012], [4.012, 4.398, -4.012], [-4.012, 5.692, -2.006], [2.006, 6.986, -2.006], [-8.024, 5.692, -2.006], [-2.006, 6.986, -2.006], [0.0, 5.692, -2.006], [6.018, 6.986, -2.006], [4.012, 5.692, -2.006], [-6.018, 6.986, -2.006], [2.006, 8.538, 0.0], [-2.006, 8.538, 0.0], [-2.006, 2.846, 0.0], [2.006, 2.846, 0.0], [-4.012, 4.398, 0.0], [0.0, 10.09, 0.0], [0.0, 4.398, 0.0], [4.012, 4.398, 0.0], [-4.012, 5.692, 2.006], [2.006, 6.986, 2.006], [-8.024, 5.692, 2.006], [-2.006, 6.986, 2.006], [0.0, 5.692, 2.006], [6.018, 6.986, 2.006], [4.012, 5.692, 2.006], [-6.018, 6.986, 2.006], [2.006, 8.538, 4.012], [-2.006, 8.538, 4.012], [-2.006, 2.846, 4.012], [2.006, 2.846, 4.012], [-4.012, 4.398, 4.012], [0.0, 10.09, 4.012], [0.0, 4.398, 4.012], [4.012, 4.398, 4.012], [-4.012, 5.692, 6.018], [2.006, 6.986, 6.018], [-8.024, 5.692, 6.018], [-2.006, 6.986, 6.018], [0.0, 5.692, 6.018], [6.018, 6.986, 6.018], [4.012, 5.692, 6.018], [-6.018, 6.986, 6.018], [-4.005, 4.368, 7.986], [0.001, 10.074, 8.021], [4.011, 4.408, 8.031], [0.001, 4.43, 8.058], [1.992, 2.883, 7.985], [-1.989, 2.846, 8.023], [-2.004, 8.536, 8.033], [2.007, 8.508, 8.07], [-4.006, 5.73, 9.922], [-6.034, 6.937, 9.9], [-0.024, 11.372, 10.018], [4.016, 5.682, 10.054], [5.998, 6.98, 10.033], [0.051, 5.721, 10.084], [-1.968, 6.97, 10.037], [2.028, 7.03, 10.166], [-4.073, 4.549, 11.924], [4.059, 4.264, 11.96], [-2.108, 2.956, 11.911], [2.087, 2.675, 11.932], [0.076, 4.226, 11.982], [-0.061, 10.222, 12.104], [1.973, 8.663, 12.167], [-1.905, 8.441, 12.108], [0.25, 4.416, 14.232], [-4.015, 5.259, 14.176], [4.205, 4.866, 14.233], [-0.475, 11.344, 14.212], [2.161, 1.805, 14.318], [-1.742, 7.021, 14.292], [-2.268, 2.576, 14.399], [2.105, 7.78, 14.593], [-0.11, 2.326, 15.49], [0.415, 6.414, 15.427], [-1.216, 9.207, 15.674], [-1.779, 4.762, 15.473], [2.232, 3.883, 15.518], [3.851, 8.886, 15.698], [5.487, 6.355, 15.693], [-3.757, 7.301, 15.687], [-6.2, 5.642, 15.685], [2.997, 6.401, 16.64], [1.216, 8.908, 16.761], [4.717, 3.975, 16.933], [-1.456, 7.068, 17.033], [7.507, 5.735, 17.082], [0.341, 4.454, 17.088], [-4.118, 5.175, 17.384], [2.137, 1.899, 17.274], [-2.312, 2.741, 17.349], [0.8, 6.726, 18.534], [3.2, 8.44, 18.563], [-1.004, 9.281, 18.644], [2.634, 4.226, 18.623], [5.224, 6.088, 18.663], [-6.558, 5.284, 18.685], [-3.481, 7.527, 18.663], [-1.688, 4.963, 18.695], [-0.094, 2.26, 18.72], [4.84, 3.895, 20.138], [2.322, 1.737, 20.167], [7.352, 5.915, 20.374], [3.001, 6.388, 20.063], [0.471, 4.446, 20.174], [-2.428, 2.726, 20.365], [1.17, 8.916, 20.127], [-1.352, 7.044, 20.172], [-4.066, 5.08, 20.203], [-1.005, 9.219, 21.743], [-3.415, 7.432, 21.72], [-6.502, 5.282, 21.718], [5.016, 5.945, 21.74], [2.63, 4.152, 21.723], [0.149, 2.415, 21.745], [3.226, 8.43, 21.71], [0.824, 6.688, 21.735], [-1.582, 4.935, 21.743], [4.827, 3.796, 23.314], [2.295, 1.825, 23.18], [7.392, 5.888, 23.302], [2.98, 6.354, 23.292], [0.452, 4.453, 23.386], [-2.261, 2.529, 23.146], [1.15, 8.978, 23.351], [-1.388, 6.953, 23.379], [-3.99, 4.972, 22.985]]}}, {"contact_face": "(100)", "contact_strains_percent": [2.2, -3.8], "area_angstrom2": 91.3, "formula": "Al25In25P52Ru45Ta36", "electron_barrier_eV": 1.02, "hole_barrier_eV": 1.21, "interface_energy_J_per_m2": 0.54, "rough_electron_barriers_at_the_semiconductors_upper_and_lower_faces_from_the_field_in_its_middle_eV": [0.9, 1.14], "k_mesh": [4, 2, 1], "largest_force_eV_per_angstrom": 0.117, "relaxation_settled": true, "thickest_mixed_layer_angstrom": 1.8, "contact_atoms": 81, "contact_atoms_over_3.6_angstrom_from_the_semiconductors": 44, "structure_from_the_learned_potential": {"lattice_angstrom": [[4.012, 5.692, 0.0], [-12.035, 5.692, 0.0], [-5.563, 2.124, 38.408]], "species": ["Ru", "Ru", "Ru", "Ru", "Ru", "Ru", "Ru", "Ru", "Ru", "Ta", "Ta", "Ta", "Ta", "Ta", "Ta", "Ta", "Ta", "Ta", "Ru", "Ru", "Ru", "Ru", "Ru", "Ru", "Ru", "Ru", "Ru", "P", "P", "P", "P", "In", "P", "P", "Al", "Al", "Al", "P", "Al", "In", "In", "In", "P", "In", "P", "P", "P", "Al", "P", "Al", "P", "Al", "P", "Al", "P", "In", "In", "In", "In", "P", "P", "P", "P", "Al", "P", "Al", "P", "Al", "P", "Al", "P", "In", "In", "In", "In", "P", "P", "P", "P", "Al", "P", "Al", "P", "Al", "P", "Al", "P", "In", "In", "In", "In", "P", "P", "P", "P", "Al", "P", "Al", "P", "Al", "P", "Al", "P", "P", "P", "P", "P", "In", "In", "In", "In", "Al", "Al", "P", "Al", "P", "Al", "P", "P", "In", "P", "In", "P", "In", "In", "P", "Al", "Ru", "Ru", "P", "Ru", "Ru", "Ru", "Ru", "Ru", "Ru", "Ru", "P", "Ta", "Ta", "Ta", "Ta", "Ta", "Ta", "Ta", "Ta", "Ta", "Ru", "Ru", "Ru", "Ru", "Ru", "Ru", "Ru", "Ru", "Ru", "Ta", "Ta", "Ta", "Ta", "Ta", "Ta", "Ta", "Ta", "Ta", "Ru", "Ru", "Ru", "Ru", "Ru", "Ru", "Ru", "Ru", "Ru", "Ta", "Ta", "Ta", "Ta", "Ta", "Ta", "Ta", "Ta", "Ta"], "cartesian_positions_angstrom": [[-7.21, 9.836, -15.372], [-5.75, 6.196, -15.275], [-4.419, 3.311, -15.261], [-3.07, 7.538, -15.287], [-0.349, 1.212, -15.314], [-1.834, 4.852, -15.24], [-9.678, 8.176, -15.316], [-8.518, 5.388, -15.299], [0.855, 6.109, -15.266], [0.064, 3.553, -14.067], [-5.322, 8.513, -14.09], [2.709, 4.788, -13.964], [-6.653, 4.081, -13.874], [-3.864, 5.481, -13.641], [-2.385, 2.434, -13.533], [-10.416, 6.128, -13.605], [-1.05, 6.889, -13.513], [-7.787, 7.374, -13.506], [-7.366, 9.807, -12.342], [0.852, 5.543, -12.306], [-4.591, 3.52, -12.251], [-0.495, 1.093, -12.298], [-3.161, 7.668, -12.258], [-10.072, 8.479, -12.286], [-8.536, 4.63, -12.283], [-5.888, 6.153, -12.212], [-1.945, 4.923, -12.11], [-0.347, 3.302, -11.561], [-5.828, 8.403, -11.511], [2.739, 4.797, -11.204], [-6.556, 3.991, -11.121], [-2.806, 2.056, -10.625], [-9.748, 7.194, -10.246], [-2.308, 6.706, -10.24], [-4.104, 5.178, -10.241], [-7.255, 11.112, -10.16], [-0.333, 5.347, -10.077], [-5.848, 6.926, -9.834], [-7.913, 5.747, -9.945], [-2.037, 8.417, -8.156], [-9.974, 8.55, -8.098], [-2.056, 2.784, -8.054], [-7.971, 10.179, -8.046], [-5.993, 8.644, -7.889], [-0.012, 4.346, -7.975], [-4.08, 4.333, -7.979], [-7.982, 4.41, -7.973], [-8.024, 5.692, -6.018], [-6.018, 6.986, -6.018], [-4.012, 5.692, -6.018], [-2.006, 6.986, -6.018], [-12.035, 5.692, -6.018], [-10.03, 6.986, -6.018], [0.0, 5.692, -6.018], [-2.006, 1.294, -6.018], [-6.018, 8.538, -4.012], [-6.018, 2.846, -4.012], [2.006, 2.846, -4.012], [-2.006, 2.846, -4.012], [-8.024, 4.398, -4.012], [-4.012, 4.398, -4.012], [-8.024, 10.09, -4.012], [0.0, 4.398, -4.012], [-8.024, 5.692, -2.006], [-6.018, 6.986, -2.006], [-4.012, 5.692, -2.006], [-2.006, 6.986, -2.006], [-12.035, 5.692, -2.006], [-10.03, 6.986, -2.006], [0.0, 5.692, -2.006], [-2.006, 1.294, -2.006], [-6.018, 8.538, 0.0], [-6.018, 2.846, 0.0], [2.006, 2.846, 0.0], [-2.006, 2.846, 0.0], [-8.024, 4.398, 0.0], [-4.012, 4.398, 0.0], [-8.024, 10.09, 0.0], [0.0, 4.398, 0.0], [-8.024, 5.692, 2.006], [-6.018, 6.986, 2.006], [-4.012, 5.692, 2.006], [-2.006, 6.986, 2.006], [-12.035, 5.692, 2.006], [-10.03, 6.986, 2.006], [0.0, 5.692, 2.006], [-2.006, 1.294, 2.006], [-6.018, 8.538, 4.012], [-6.018, 2.846, 4.012], [2.006, 2.846, 4.012], [-2.006, 2.846, 4.012], [-8.024, 4.398, 4.012], [-4.012, 4.398, 4.012], [-8.024, 10.09, 4.012], [0.0, 4.398, 4.012], [-8.024, 5.692, 6.018], [-6.018, 6.986, 6.018], [-4.012, 5.692, 6.018], [-2.006, 6.986, 6.018], [-12.035, 5.692, 6.018], [-10.03, 6.986, 6.018], [0.0, 5.692, 6.018], [-2.006, 1.294, 6.018], [-4.023, 4.294, 7.918], [-0.003, 4.367, 7.956], [-8.046, 4.371, 8.044], [-7.998, 10.17, 8.083], [-9.974, 8.624, 7.957], [-2.055, 8.52, 8.02], [-6.036, 8.518, 8.061], [-2.002, 2.768, 8.143], [0.035, 5.771, 9.848], [-4.003, 5.49, 9.912], [-9.948, 7.012, 9.895], [-0.085, 0.261, 9.995], [-2.083, 6.905, 9.953], [-8.029, 5.562, 10.1], [-5.99, 6.838, 10.087], [-2.129, 1.482, 10.384], [-0.848, 4.347, 11.86], [-4.183, 4.099, 11.93], [-6.413, 8.708, 11.991], [-7.7, 10.905, 12.174], [-9.367, 7.64, 12.251], [-1.914, 7.488, 12.414], [-7.979, 4.738, 12.51], [-5.212, 6.259, 12.549], [-2.588, 2.56, 12.618], [0.072, 1.548, 13.462], [1.034, 3.729, 13.666], [-6.001, 4.178, 13.796], [-3.218, 5.157, 13.84], [-9.948, 5.3, 13.904], [-4.516, 8.255, 13.92], [-7.333, 6.832, 13.966], [-8.61, 9.882, 14.052], [-0.292, 6.025, 14.105], [-2.136, 1.231, 14.407], [-1.181, 3.67, 15.039], [-4.001, 2.875, 15.014], [-9.614, 7.665, 15.233], [-6.638, 8.906, 15.347], [-2.448, 7.246, 15.281], [-7.9, 4.726, 15.417], [-5.054, 6.021, 15.544], [-0.104, 0.5, 15.706], [1.307, 4.887, 15.906], [-3.11, 4.714, 16.841], [-2.028, 1.899, 16.931], [-5.918, 3.736, 16.873], [-7.266, 6.801, 16.988], [-8.562, 9.532, 17.046], [-9.952, 5.406, 17.009], [-4.618, 8.329, 16.96], [-0.648, 6.358, 16.946], [0.792, 2.588, 17.16], [-5.178, 5.857, 18.629], [-6.553, 8.972, 18.523], [-1.047, 4.011, 18.361], [-2.758, 7.028, 18.334], [-7.723, 4.656, 18.634], [-9.314, 7.508, 18.531], [1.383, 5.158, 18.67], [-3.959, 2.714, 18.361], [-0.166, 0.547, 18.638], [-5.893, 3.401, 20.007], [-7.307, 6.932, 20.108], [-2.004, 1.928, 19.993], [-3.149, 4.67, 19.984], [-4.651, 8.287, 20.074], [-9.935, 5.417, 20.085], [0.792, 2.668, 20.098], [-0.709, 6.332, 19.978], [-8.571, 9.609, 20.078], [-5.268, 5.781, 21.517], [-6.582, 9.016, 21.658], [-1.061, 3.964, 21.612], [-2.834, 6.949, 21.432], [-7.723, 4.656, 21.737], [-9.375, 7.565, 21.629], [1.364, 5.154, 21.468], [-3.949, 2.622, 21.557], [-0.185, 0.564, 21.536]]}, "structure_relaxed_in_r2scan": {"lattice_angstrom": [[4.012, 5.692, 0.0], [-12.035, 5.692, 0.0], [-5.412, 1.988, 38.508]], "species": ["Ru", "Ru", "Ru", "Ru", "Ru", "Ru", "Ru", "Ru", "Ru", "Ta", "Ta", "Ta", "Ta", "Ta", "Ta", "Ta", "Ta", "Ta", "Ru", "Ru", "Ru", "Ru", "Ru", "Ru", "Ru", "Ru", "Ru", "P", "P", "P", "P", "In", "P", "P", "Al", "Al", "Al", "P", "Al", "In", "In", "In", "P", "In", "P", "P", "P", "Al", "P", "Al", "P", "Al", "P", "Al", "P", "In", "In", "In", "In", "P", "P", "P", "P", "Al", "P", "Al", "P", "Al", "P", "Al", "P", "In", "In", "In", "In", "P", "P", "P", "P", "Al", "P", "Al", "P", "Al", "P", "Al", "P", "In", "In", "In", "In", "P", "P", "P", "P", "Al", "P", "Al", "P", "Al", "P", "Al", "P", "P", "P", "P", "P", "In", "In", "In", "In", "Al", "Al", "P", "Al", "P", "Al", "P", "P", "In", "P", "In", "P", "In", "In", "P", "Al", "Ru", "Ru", "P", "Ru", "Ru", "Ru", "Ru", "Ru", "Ru", "Ru", "P", "Ta", "Ta", "Ta", "Ta", "Ta", "Ta", "Ta", "Ta", "Ta", "Ru", "Ru", "Ru", "Ru", "Ru", "Ru", "Ru", "Ru", "Ru", "Ta", "Ta", "Ta", "Ta", "Ta", "Ta", "Ta", "Ta", "Ta", "Ru", "Ru", "Ru", "Ru", "Ru", "Ru", "Ru", "Ru", "Ru", "Ta", "Ta", "Ta", "Ta", "Ta", "Ta", "Ta", "Ta", "Ta"], "cartesian_positions_angstrom": [[-7.285, 9.901, -15.416], [-5.867, 6.357, -15.334], [-4.536, 3.44, -15.337], [-3.214, 7.715, -15.357], [-0.478, 1.37, -15.35], [-1.94, 4.958, -15.322], [-9.79, 8.282, -15.388], [-8.601, 5.428, -15.364], [0.741, 6.252, -15.344], [0.031, 3.754, -14.041], [-5.347, 8.664, -14.112], [2.588, 4.887, -13.989], [-6.68, 4.269, -13.876], [-3.894, 5.613, -13.716], [-2.42, 2.568, -13.625], [-10.56, 6.226, -13.738], [-1.151, 7.046, -13.66], [-7.905, 7.523, -13.593], [-7.38, 9.881, -12.416], [0.807, 5.854, -12.304], [-4.577, 3.621, -12.291], [-0.531, 1.243, -12.31], [-3.22, 7.853, -12.254], [-10.049, 8.497, -12.354], [-8.629, 4.817, -12.326], [-5.891, 6.325, -12.276], [-1.95, 5.174, -12.101], [-0.388, 3.457, -11.608], [-5.82, 8.557, -11.507], [2.7, 4.923, -11.291], [-6.568, 4.19, -11.186], [-2.748, 2.24, -10.616], [-9.792, 7.167, -10.272], [-2.422, 6.796, -10.265], [-4.162, 5.226, -10.224], [-7.352, 11.124, -10.156], [-0.291, 5.51, -10.082], [-5.89, 6.984, -9.873], [-7.912, 5.76, -9.885], [-2.01, 8.412, -8.131], [-9.988, 8.524, -8.114], [-2.032, 2.828, -8.033], [-7.996, 10.154, -8.051], [-6.005, 8.645, -7.876], [0.001, 4.398, -8.013], [-4.081, 4.354, -7.972], [-7.978, 4.379, -7.958], [-8.024, 5.692, -6.018], [-6.018, 6.986, -6.018], [-4.012, 5.692, -6.018], [-2.006, 6.986, -6.018], [-12.035, 5.692, -6.018], [-10.03, 6.986, -6.018], [0.0, 5.692, -6.018], [-2.006, 1.294, -6.018], [-6.018, 8.538, -4.012], [-6.018, 2.846, -4.012], [2.006, 2.846, -4.012], [-2.006, 2.846, -4.012], [-8.024, 4.398, -4.012], [-4.012, 4.398, -4.012], [-8.024, 10.09, -4.012], [0.0, 4.398, -4.012], [-8.024, 5.692, -2.006], [-6.018, 6.986, -2.006], [-4.012, 5.692, -2.006], [-2.006, 6.986, -2.006], [-12.035, 5.692, -2.006], [-10.03, 6.986, -2.006], [0.0, 5.692, -2.006], [-2.006, 1.294, -2.006], [-6.018, 8.538, 0.0], [-6.018, 2.846, 0.0], [2.006, 2.846, 0.0], [-2.006, 2.846, 0.0], [-8.024, 4.398, 0.0], [-4.012, 4.398, 0.0], [-8.024, 10.09, 0.0], [0.0, 4.398, 0.0], [-8.024, 5.692, 2.006], [-6.018, 6.986, 2.006], [-4.012, 5.692, 2.006], [-2.006, 6.986, 2.006], [-12.035, 5.692, 2.006], [-10.03, 6.986, 2.006], [0.0, 5.692, 2.006], [-2.006, 1.294, 2.006], [-6.018, 8.538, 4.012], [-6.018, 2.846, 4.012], [2.006, 2.846, 4.012], [-2.006, 2.846, 4.012], [-8.024, 4.398, 4.012], [-4.012, 4.398, 4.012], [-8.024, 10.09, 4.012], [0.0, 4.398, 4.012], [-8.024, 5.692, 6.018], [-6.018, 6.986, 6.018], [-4.012, 5.692, 6.018], [-2.006, 6.986, 6.018], [-12.035, 5.692, 6.018], [-10.03, 6.986, 6.018], [0.0, 5.692, 6.018], [-2.006, 1.294, 6.018], [-4.023, 4.296, 7.923], [-0.003, 4.363, 7.959], [-8.033, 4.366, 8.037], [-7.989, 10.165, 8.064], [-9.971, 8.618, 7.968], [-2.047, 8.509, 8.024], [-6.025, 8.525, 8.042], [-2.003, 2.76, 8.16], [0.046, 5.751, 9.879], [-3.986, 5.5, 9.917], [-9.918, 6.99, 9.908], [-0.063, 0.262, 9.964], [-2.066, 6.892, 9.952], [-8.004, 5.549, 10.096], [-5.995, 6.88, 10.082], [-2.106, 1.47, 10.395], [-0.779, 4.384, 11.966], [-4.14, 4.11, 11.938], [-6.435, 8.646, 12.048], [-7.729, 10.882, 12.142], [-9.392, 7.566, 12.274], [-2.102, 7.438, 12.417], [-7.953, 4.664, 12.501], [-5.219, 6.24, 12.546], [-2.549, 2.59, 12.64], [0.05, 1.472, 13.426], [1.068, 3.568, 13.709], [-5.952, 4.15, 13.712], [-3.208, 5.186, 13.836], [-9.959, 5.208, 13.814], [-4.491, 8.241, 13.916], [-7.324, 6.782, 13.957], [-8.588, 9.751, 13.95], [-0.392, 6.177, 14.209], [-2.182, 1.261, 14.458], [-1.13, 3.672, 15.116], [-3.954, 2.938, 15.175], [-9.609, 7.533, 15.308], [-6.645, 8.857, 15.382], [-2.425, 7.26, 15.396], [-7.899, 4.67, 15.4], [-5.049, 5.983, 15.529], [-0.112, 0.436, 15.667], [1.347, 4.867, 15.842], [-3.097, 4.782, 16.909], [-2.01, 1.894, 16.982], [-5.929, 3.811, 16.923], [-7.25, 6.734, 16.999], [-8.573, 9.484, 17.028], [-9.947, 5.338, 17.005], [-4.596, 8.258, 16.977], [-0.604, 6.289, 17.022], [0.786, 2.567, 17.129], [-5.081, 5.879, 18.614], [-6.574, 8.898, 18.542], [-1.044, 3.979, 18.448], [-2.68, 7.072, 18.46], [-7.806, 4.613, 18.59], [-9.338, 7.462, 18.548], [1.424, 5.109, 18.65], [-3.957, 2.708, 18.419], [-0.162, 0.481, 18.603], [-5.902, 3.585, 20.054], [-7.241, 6.77, 20.101], [-1.982, 1.854, 20.026], [-3.13, 4.667, 20.024], [-4.62, 8.26, 20.076], [-9.931, 5.37, 20.102], [0.799, 2.634, 20.109], [-0.667, 6.325, 20.05], [-8.552, 9.545, 20.088], [-5.165, 5.819, 21.657], [-6.563, 8.97, 21.66], [-1.061, 3.93, 21.619], [-2.757, 6.964, 21.518], [-7.706, 4.635, 21.788], [-9.355, 7.547, 21.651], [1.379, 5.118, 21.472], [-3.922, 2.603, 21.592], [-0.147, 0.53, 21.547]]}}, {"contact_face": "(001)", "contact_strains_percent": [4.1, -1.5], "area_angstrom2": 114.2, "formula": "Al40In35P77Ru60Ta48", "electron_barrier_eV": 1.26, "hole_barrier_eV": 0.97, "interface_energy_J_per_m2": 0.54, "k_mesh": [4, 2, 1], "largest_force_eV_per_angstrom": 0.113, "relaxation_settled": true, "thickest_mixed_layer_angstrom": 0.8, "contact_atoms": 108, "contact_atoms_over_3.6_angstrom_from_the_semiconductors": 62, "structure_from_the_learned_potential": {"lattice_angstrom": [[-8.024, 5.692, 0.0], [-4.012, -11.384, 0.0], [4.445, -1.038, 44.412]], "species": ["Ru", "Ru", "Ru", "Ru", "Ru", "Ru", "Ru", "Ru", "Ru", "Ru", "Ru", "Ru", "Ta", "Ta", "Ta", "Ta", "Ta", "Ta", "Ta", "Ta", "Ta", "Ta", "Ta", "Ta", "Ru", "Ru", "Ru", "Ru", "Ru", "Ru", "Ru", "Ru", "Ru", "Ru", "P", "Ru", "Ru", "P", "P", "P", "P", "Al", "Al", "Al", "Al", "Al", "P", "In", "In", "P", "In", "In", "P", "P", "In", "P", "P", "P", "P", "Al", "Al", "Al", "P", "P", "Al", "P", "Al", "In", "In", "In", "In", "In", "P", "P", "P", "P", "P", "Al", "P", "Al", "P", "Al", "P", "Al", "P", "Al", "P", "In", "In", "In", "In", "In", "P", "P", "P", "P", "P", "Al", "P", "Al", "P", "Al", "P", "Al", "P", "Al", "P", "In", "In", "In", "In", "In", "P", "P", "P", "P", "P", "Al", "P", "Al", "P", "Al", "P", "Al", "P", "Al", "P", "In", "In", "In", "In", "In", "P", "P", "P", "P", "P", "Al", "P", "Al", "P", "Al", "P", "Al", "P", "Al", "P", "P", "P", "P", "P", "P", "In", "In", "In", "In", "In", "Al", "Al", "Al", "P", "Al", "P", "Al", "P", "P", "P", "P", "P", "In", "In", "P", "P", "P", "In", "In", "In", "Al", "Al", "Al", "Al", "Al", "P", "P", "P", "P", "P", "P", "Ru", "Ru", "Ru", "Ru", "Ru", "Ru", "Ru", "Ru", "Ru", "Ru", "Ru", "Ru", "Ta", "Ta", "Ta", "Ta", "Ta", "Ta", "Ta", "Ta", "Ta", "Ta", "Ta", "Ta", "Ru", "Ru", "Ru", "Ru", "Ru", "Ru", "Ru", "Ru", "Ru", "Ru", "Ru", "Ru", "Ta", "Ta", "Ta", "Ta", "Ta", "Ta", "Ta", "Ta", "Ta", "Ta", "Ta", "Ta", "Ru", "Ru", "Ru", "Ru", "Ru", "Ru", "Ru", "Ru", "Ru", "Ru", "Ru", "Ru", "Ta", "Ta", "Ta", "Ta", "Ta", "Ta", "Ta", "Ta", "Ta", "Ta", "Ta", "Ta"], "cartesian_positions_angstrom": [[-9.011, 1.849, -19.045], [-7.984, 4.662, -18.952], [-4.055, -2.875, -19.109], [-2.95, -0.086, -18.797], [-5.035, 3.699, -18.613], [-7.021, -1.914, -18.84], [-4.995, -5.763, -18.788], [-8.005, -4.818, -18.761], [-10.003, -0.982, -18.796], [-10.998, -3.881, -18.755], [-6.056, 0.949, -18.538], [-5.896, -8.694, -18.499], [-3.918, 1.765, -17.161], [-2.05, -2.165, -17.332], [-4.938, -1.096, -17.174], [-5.919, -3.83, -17.224], [-6.983, -6.733, -17.103], [-3.038, -4.695, -17.146], [-8.978, -2.814, -17.142], [-3.988, -7.652, -17.086], [-10.016, -5.858, -17.038], [-0.862, 0.561, -16.995], [-8.094, 0.263, -17.014], [-7.278, 3.019, -16.785], [-6.972, -1.903, -15.742], [-3.021, -0.106, -15.572], [-8.728, -7.771, -15.601], [-7.994, -4.739, -15.656], [-4.222, -3.019, -15.39], [-5.792, 0.869, -15.582], [-10.112, -0.901, -15.661], [-5.11, -5.737, -15.517], [-10.929, -3.867, -15.636], [-5.895, -8.721, -15.362], [-1.13, -1.51, -15.172], [-1.467, -3.794, -14.977], [-7.039, 4.757, -14.477], [-6.262, -3.714, -14.344], [-3.919, 1.715, -14.299], [-7.232, 2.275, -14.351], [-3.213, -4.99, -14.197], [-4.967, -0.901, -14.092], [-7.086, -6.56, -14.078], [-3.946, -7.533, -14.097], [-8.006, -0.16, -14.117], [-0.795, 0.764, -14.028], [-9.654, -4.795, -13.916], [-1.986, -2.793, -12.402], [-6.046, 3.258, -12.189], [-8.218, 4.849, -12.185], [-6.093, -8.819, -12.079], [-9.844, -3.07, -11.964], [-4.131, -1.412, -11.953], [-8.04, -1.266, -11.97], [-6.124, -2.97, -11.882], [-7.817, -6.964, -11.861], [-3.953, -7.405, -11.764], [-6.065, 1.434, -10.237], [-2.009, -4.298, -10.227], [-3.9, -5.744, -10.068], [-4.135, 0.002, -10.048], [-8.05, 0.101, -10.058], [-2.076, 1.181, -9.981], [-5.944, -4.499, -9.93], [-8.002, 5.735, -9.995], [-9.925, -4.494, -9.891], [-7.927, -5.758, -9.86], [-2.038, -2.863, -8.098], [-6.04, 2.807, -8.071], [-5.986, -8.559, -8.039], [-9.992, -2.816, -7.995], [-6.014, -2.826, -8.0], [-8.003, -1.237, -8.056], [-4.039, -1.272, -8.027], [-8.035, 4.374, -8.033], [-3.982, -6.984, -8.022], [-8.014, -7.073, -7.929], [-8.024, -5.692, -6.018], [-6.018, 1.294, -6.018], [-8.024, 0.0, -6.018], [-10.03, -4.398, -6.018], [-4.012, -5.692, -6.018], [-2.006, 1.294, -6.018], [-4.012, 0.0, -6.018], [-6.018, -4.398, -6.018], [-12.035, -5.692, -6.018], [-2.006, -4.398, -6.018], [-6.018, 2.846, -4.012], [-10.03, -2.846, -4.012], [-6.018, -8.538, -4.012], [-6.018, -2.846, -4.012], [-2.006, -2.846, -4.012], [-8.024, -6.986, -4.012], [-8.024, -1.294, -4.012], [-4.012, -6.986, -4.012], [-4.012, -1.294, -4.012], [-8.024, 4.398, -4.012], [-8.024, -5.692, -2.006], [-6.018, 1.294, -2.006], [-8.024, 0.0, -2.006], [-10.03, -4.398, -2.006], [-4.012, -5.692, -2.006], [-2.006, 1.294, -2.006], [-4.012, 0.0, -2.006], [-6.018, -4.398, -2.006], [-12.035, -5.692, -2.006], [-2.006, -4.398, -2.006], [-6.018, 2.846, 0.0], [-10.03, -2.846, 0.0], [-6.018, -8.538, 0.0], [-6.018, -2.846, 0.0], [-2.006, -2.846, 0.0], [-8.024, -6.986, 0.0], [-8.024, -1.294, 0.0], [-4.012, -6.986, 0.0], [-4.012, -1.294, 0.0], [-8.024, 4.398, 0.0], [-8.024, -5.692, 2.006], [-6.018, 1.294, 2.006], [-8.024, 0.0, 2.006], [-10.03, -4.398, 2.006], [-4.012, -5.692, 2.006], [-2.006, 1.294, 2.006], [-4.012, 0.0, 2.006], [-6.018, -4.398, 2.006], [-12.035, -5.692, 2.006], [-2.006, -4.398, 2.006], [-6.018, 2.846, 4.012], [-10.03, -2.846, 4.012], [-6.018, -8.538, 4.012], [-6.018, -2.846, 4.012], [-2.006, -2.846, 4.012], [-8.024, -6.986, 4.012], [-8.024, -1.294, 4.012], [-4.012, -6.986, 4.012], [-4.012, -1.294, 4.012], [-8.024, 4.398, 4.012], [-8.024, -5.692, 6.018], [-6.018, 1.294, 6.018], [-8.024, 0.0, 6.018], [-10.03, -4.398, 6.018], [-4.012, -5.692, 6.018], [-2.006, 1.294, 6.018], [-4.012, 0.0, 6.018], [-6.018, -4.398, 6.018], [-12.035, -5.692, 6.018], [-2.006, -4.398, 6.018], [-3.983, -1.341, 7.968], [-8.031, -1.319, 8.005], [-4.028, -7.008, 8.006], [-8.053, -6.955, 8.015], [-8.019, 4.41, 8.033], [-6.046, -8.518, 7.999], [-6.023, 2.854, 8.012], [-6.009, -2.84, 8.024], [-1.981, -2.898, 8.099], [-10.054, -2.882, 8.107], [-3.996, -0.067, 9.948], [-8.115, -5.541, 9.942], [-7.969, -0.041, 10.012], [-2.013, 1.22, 9.95], [-4.074, -5.777, 10.04], [-5.955, 1.252, 9.994], [-7.974, 5.713, 10.051], [-6.028, -4.426, 10.009], [-2.031, -4.561, 10.062], [-10.074, -4.238, 10.278], [-8.105, 4.1, 11.778], [-3.968, -1.444, 11.833], [-6.137, -8.529, 11.806], [-5.898, 2.924, 11.876], [-8.004, -6.789, 11.877], [-7.869, -1.209, 12.027], [-4.127, -7.006, 12.081], [-6.009, -2.963, 12.075], [-2.096, -3.175, 12.174], [-10.005, -2.693, 12.612], [-6.867, -0.348, 14.092], [-8.113, -5.853, 14.101], [-8.433, 4.021, 14.106], [-3.887, -1.068, 14.158], [-5.184, -6.735, 14.226], [-6.409, -9.311, 14.24], [-5.482, 2.556, 14.39], [-9.453, 0.631, 14.403], [-4.53, -3.71, 14.463], [-7.646, -3.357, 14.587], [-11.686, -5.114, 14.682], [-2.315, -3.032, 15.136], [-9.84, -3.805, 15.188], [-1.895, 0.068, 15.274], [-10.195, -6.809, 15.301], [-7.528, 1.812, 15.337], [-4.73, 0.816, 15.737], [-5.851, -2.069, 15.715], [-6.237, -4.946, 15.68], [-7.495, -7.832, 15.69], [-4.69, -8.752, 15.786], [-3.36, -5.728, 15.767], [-8.608, -0.994, 15.89], [-8.58, 3.713, 17.123], [-3.366, -1.182, 17.121], [-8.711, -5.742, 17.112], [-10.543, -2.228, 17.172], [-11.602, -5.101, 17.256], [-6.603, -0.042, 17.261], [-5.738, 2.876, 17.252], [-4.386, -3.823, 17.212], [-9.477, 1.06, 17.285], [-5.503, -6.825, 17.243], [-2.57, 1.58, 17.285], [-7.673, -3.079, 17.261], [-7.576, 1.731, 19.146], [-7.604, -7.702, 18.688], [-6.505, -4.897, 18.672], [-5.584, -2.018, 18.736], [-4.587, 0.804, 18.919], [-3.489, -5.854, 18.744], [-8.591, -1.114, 18.962], [-4.546, -8.706, 18.903], [-2.553, -2.974, 19.096], [-9.558, -3.973, 19.045], [-1.603, -0.157, 19.091], [-6.576, 4.583, 19.122], [-5.574, -6.616, 20.567], [-10.648, -1.951, 20.565], [-7.378, -3.153, 20.569], [-2.626, 1.961, 20.544], [-11.567, -4.869, 20.59], [-8.35, -5.926, 20.58], [-3.696, -1.172, 20.569], [-8.6, 3.631, 20.625], [-5.493, 2.712, 20.598], [-4.623, -4.031, 20.624], [-9.717, 0.768, 20.632], [-6.574, -0.268, 20.603], [-6.542, -4.921, 22.571], [-3.55, -5.88, 22.522], [-8.574, -1.129, 22.157], [-7.538, -7.728, 22.466], [-4.572, -8.674, 22.06], [-9.532, -3.95, 22.042], [-4.565, 0.8, 22.237], [-1.634, -0.106, 22.027], [-6.547, 4.609, 22.176], [-5.548, -2.065, 22.461], [-2.562, -2.982, 22.341], [-7.593, 1.746, 22.245], [-5.481, -6.952, 24.018], [-10.557, -2.291, 23.968], [-7.693, -2.991, 23.975], [-2.346, 1.626, 23.932], [-11.592, -4.833, 23.947], [-8.708, -5.711, 23.97], [-3.48, -1.04, 23.958], [-8.601, 3.925, 23.914], [-5.574, 2.762, 23.867], [-4.576, -3.94, 24.0], [-9.583, 0.74, 23.918], [-6.597, -0.189, 23.909]]}, "structure_relaxed_in_r2scan": {"lattice_angstrom": [[-8.024, 5.692, 0.0], [-4.012, -11.384, 0.0], [4.561, -1.037, 44.303]], "species": ["Ru", "Ru", "Ru", "Ru", "Ru", "Ru", "Ru", "Ru", "Ru", "Ru", "Ru", "Ru", "Ta", "Ta", "Ta", "Ta", "Ta", "Ta", "Ta", "Ta", "Ta", "Ta", "Ta", "Ta", "Ru", "Ru", "Ru", "Ru", "Ru", "Ru", "Ru", "Ru", "Ru", "Ru", "P", "Ru", "Ru", "P", "P", "P", "P", "Al", "Al", "Al", "Al", "Al", "P", "In", "In", "P", "In", "In", "P", "P", "In", "P", "P", "P", "P", "Al", "Al", "Al", "P", "P", "Al", "P", "Al", "In", "In", "In", "In", "In", "P", "P", "P", "P", "P", "Al", "P", "Al", "P", "Al", "P", "Al", "P", "Al", "P", "In", "In", "In", "In", "In", "P", "P", "P", "P", "P", "Al", "P", "Al", "P", "Al", "P", "Al", "P", "Al", "P", "In", "In", "In", "In", "In", "P", "P", "P", "P", "P", "Al", "P", "Al", "P", "Al", "P", "Al", "P", "Al", "P", "In", "In", "In", "In", "In", "P", "P", "P", "P", "P", "Al", "P", "Al", "P", "Al", "P", "Al", "P", "Al", "P", "P", "P", "P", "P", "P", "In", "In", "In", "In", "In", "Al", "Al", "Al", "P", "Al", "P", "Al", "P", "P", "P", "P", "P", "In", "In", "P", "P", "P", "In", "In", "In", "Al", "Al", "Al", "Al", "Al", "P", "P", "P", "P", "P", "P", "Ru", "Ru", "Ru", "Ru", "Ru", "Ru", "Ru", "Ru", "Ru", "Ru", "Ru", "Ru", "Ta", "Ta", "Ta", "Ta", "Ta", "Ta", "Ta", "Ta", "Ta", "Ta", "Ta", "Ta", "Ru", "Ru", "Ru", "Ru", "Ru", "Ru", "Ru", "Ru", "Ru", "Ru", "Ru", "Ru", "Ta", "Ta", "Ta", "Ta", "Ta", "Ta", "Ta", "Ta", "Ta", "Ta", "Ta", "Ta", "Ru", "Ru", "Ru", "Ru", "Ru", "Ru", "Ru", "Ru", "Ru", "Ru", "Ru", "Ru", "Ta", "Ta", "Ta", "Ta", "Ta", "Ta", "Ta", "Ta", "Ta", "Ta", "Ta", "Ta"], "cartesian_positions_angstrom": [[-9.164, 1.809, -18.969], [-8.091, 4.626, -18.863], [-4.16, -2.934, -19.084], [-3.071, -0.133, -18.937], [-5.113, 3.615, -18.513], [-7.115, -1.966, -18.827], [-5.088, -5.803, -18.847], [-8.097, -4.877, -18.728], [-10.121, -1.035, -18.815], [-11.098, -3.942, -18.707], [-6.136, 0.86, -18.528], [-6.003, -8.726, -18.495], [-3.971, 1.652, -17.06], [-2.212, -2.11, -17.268], [-4.944, -1.144, -17.136], [-5.996, -3.867, -17.236], [-7.096, -6.781, -17.076], [-3.122, -4.677, -17.148], [-9.08, -2.884, -17.146], [-4.1, -7.731, -17.084], [-10.176, -5.949, -17.045], [-1.095, 0.488, -16.991], [-8.192, 0.205, -17.019], [-7.448, 2.946, -16.784], [-7.06, -1.958, -15.756], [-3.126, -0.123, -15.23], [-8.802, -7.792, -15.502], [-8.092, -4.797, -15.627], [-4.366, -3.1, -15.318], [-5.925, 0.824, -15.543], [-10.23, -0.93, -15.71], [-5.196, -5.79, -15.544], [-11.048, -3.973, -15.645], [-5.983, -8.753, -15.267], [-1.217, -1.518, -15.127], [-1.622, -3.798, -14.964], [-7.062, 4.613, -14.365], [-6.399, -3.767, -14.334], [-4.101, 1.751, -14.243], [-7.417, 2.167, -14.401], [-3.351, -5.035, -14.152], [-5.268, -1.001, -14.071], [-7.065, -6.598, -14.055], [-3.958, -7.583, -14.1], [-8.171, -0.312, -14.107], [-0.858, 0.718, -13.978], [-9.739, -4.849, -13.913], [-2.032, -2.825, -12.367], [-5.892, 3.25, -12.262], [-8.294, 4.841, -12.206], [-6.02, -8.782, -12.073], [-9.82, -3.151, -11.953], [-4.198, -1.437, -12.023], [-8.062, -1.308, -11.947], [-6.166, -3.054, -11.854], [-7.734, -6.926, -11.822], [-3.886, -7.413, -11.766], [-6.067, 1.455, -10.281], [-2.016, -4.315, -10.196], [-3.901, -5.766, -10.05], [-4.149, -0.005, -10.096], [-8.046, 0.096, -10.061], [-2.077, 1.169, -10.008], [-5.936, -4.509, -9.873], [-8.004, 5.702, -10.006], [-9.934, -4.52, -9.862], [-7.924, -5.755, -9.81], [-2.048, -2.859, -8.089], [-6.046, 2.797, -8.086], [-5.99, -8.584, -8.055], [-9.99, -2.815, -7.996], [-6.007, -2.806, -7.984], [-8.005, -1.233, -8.053], [-4.04, -1.254, -8.045], [-8.041, 4.364, -8.027], [-3.99, -7.002, -8.013], [-8.013, -7.098, -7.912], [-8.024, -5.692, -6.018], [-6.018, 1.294, -6.018], [-8.024, 0.0, -6.018], [-10.03, -4.398, -6.018], [-4.012, -5.692, -6.018], [-2.006, 1.294, -6.018], [-4.012, 0.0, -6.018], [-6.018, -4.398, -6.018], [-12.035, -5.692, -6.018], [-2.006, -4.398, -6.018], [-6.018, 2.846, -4.012], [-10.03, -2.846, -4.012], [-6.018, -8.538, -4.012], [-6.018, -2.846, -4.012], [-2.006, -2.846, -4.012], [-8.024, -6.986, -4.012], [-8.024, -1.294, -4.012], [-4.012, -6.986, -4.012], [-4.012, -1.294, -4.012], [-8.024, 4.398, -4.012], [-8.024, -5.692, -2.006], [-6.018, 1.294, -2.006], [-8.024, 0.0, -2.006], [-10.03, -4.398, -2.006], [-4.012, -5.692, -2.006], [-2.006, 1.294, -2.006], [-4.012, 0.0, -2.006], [-6.018, -4.398, -2.006], [-12.035, -5.692, -2.006], [-2.006, -4.398, -2.006], [-6.018, 2.846, 0.0], [-10.03, -2.846, 0.0], [-6.018, -8.538, 0.0], [-6.018, -2.846, 0.0], [-2.006, -2.846, 0.0], [-8.024, -6.986, 0.0], [-8.024, -1.294, 0.0], [-4.012, -6.986, 0.0], [-4.012, -1.294, 0.0], [-8.024, 4.398, 0.0], [-8.024, -5.692, 2.006], [-6.018, 1.294, 2.006], [-8.024, 0.0, 2.006], [-10.03, -4.398, 2.006], [-4.012, -5.692, 2.006], [-2.006, 1.294, 2.006], [-4.012, 0.0, 2.006], [-6.018, -4.398, 2.006], [-12.035, -5.692, 2.006], [-2.006, -4.398, 2.006], [-6.018, 2.846, 4.012], [-10.03, -2.846, 4.012], [-6.018, -8.538, 4.012], [-6.018, -2.846, 4.012], [-2.006, -2.846, 4.012], [-8.024, -6.986, 4.012], [-8.024, -1.294, 4.012], [-4.012, -6.986, 4.012], [-4.012, -1.294, 4.012], [-8.024, 4.398, 4.012], [-8.024, -5.692, 6.018], [-6.018, 1.294, 6.018], [-8.024, 0.0, 6.018], [-10.03, -4.398, 6.018], [-4.012, -5.692, 6.018], [-2.006, 1.294, 6.018], [-4.012, 0.0, 6.018], [-6.018, -4.398, 6.018], [-12.035, -5.692, 6.018], [-2.006, -4.398, 6.018], [-3.99, -1.365, 7.946], [-8.035, -1.332, 8.006], [-4.023, -6.99, 8.014], [-8.038, -6.95, 8.018], [-8.014, 4.402, 8.038], [-6.027, -8.504, 7.98], [-6.011, 2.861, 8.009], [-6.017, -2.864, 8.049], [-1.976, -2.897, 8.092], [-10.06, -2.885, 8.114], [-3.984, -0.048, 9.886], [-8.096, -5.54, 9.952], [-7.992, -0.044, 10.002], [-1.985, 1.206, 9.893], [-4.09, -5.766, 10.057], [-5.966, 1.233, 9.964], [-7.96, 5.682, 10.069], [-6.031, -4.376, 10.106], [-2.044, -4.556, 10.052], [-10.06, -4.248, 10.288], [-8.089, 4.062, 11.81], [-3.896, -1.378, 11.796], [-6.12, -8.573, 11.752], [-5.88, 2.885, 11.848], [-7.998, -6.844, 11.851], [-7.906, -1.13, 12.084], [-4.102, -7.04, 12.08], [-5.965, -2.78, 12.102], [-2.112, -3.173, 12.158], [-9.997, -2.748, 12.617], [-6.911, -0.179, 14.11], [-8.118, -6.014, 14.077], [-8.368, 3.886, 14.136], [-3.857, -1.117, 14.119], [-5.173, -6.851, 14.206], [-6.365, -9.351, 14.182], [-5.562, 2.455, 14.379], [-9.433, 0.6, 14.516], [-4.49, -3.823, 14.438], [-7.797, -3.553, 14.712], [-11.729, -5.273, 14.794], [-2.292, -3.079, 15.118], [-9.965, -3.852, 15.203], [-1.933, 0.014, 15.262], [-10.161, -6.885, 15.349], [-7.516, 1.743, 15.693], [-4.787, 0.701, 15.667], [-6.013, -2.199, 15.339], [-6.243, -5.062, 15.59], [-7.516, -7.978, 15.656], [-4.742, -8.825, 15.786], [-3.369, -5.763, 15.725], [-8.64, -1.064, 15.914], [-8.676, 3.719, 17.15], [-3.488, -1.244, 17.159], [-8.643, -5.78, 17.085], [-10.564, -2.294, 17.177], [-11.63, -5.111, 17.318], [-6.478, -0.36, 17.265], [-5.624, 2.745, 17.263], [-4.477, -3.793, 17.184], [-9.545, 0.942, 17.323], [-5.517, -6.897, 17.215], [-2.628, 1.449, 17.284], [-7.627, -3.116, 17.312], [-7.55, 1.685, 18.974], [-7.58, -7.77, 18.642], [-6.5, -4.969, 18.68], [-5.535, -2.119, 19.072], [-4.597, 0.74, 19.002], [-3.521, -5.884, 18.701], [-8.587, -1.162, 18.965], [-4.562, -8.766, 18.89], [-2.585, -3.017, 19.08], [-9.576, -4.012, 18.976], [-1.586, -0.212, 19.05], [-6.579, 4.547, 19.014], [-5.606, -6.73, 20.533], [-10.66, -1.956, 20.511], [-7.487, -3.269, 20.57], [-2.604, 1.929, 20.52], [-11.552, -4.91, 20.54], [-8.368, -5.975, 20.54], [-3.592, -1.18, 20.589], [-8.553, 3.564, 20.557], [-5.446, 2.764, 20.557], [-4.588, -4.237, 20.598], [-9.678, 0.716, 20.583], [-6.615, -0.22, 20.565], [-6.493, -5.007, 22.528], [-3.521, -5.916, 22.467], [-8.56, -1.192, 22.162], [-7.553, -7.783, 22.423], [-4.544, -8.737, 22.025], [-9.573, -4.002, 22.037], [-4.571, 0.754, 22.169], [-1.588, -0.151, 21.99], [-6.564, 4.574, 22.173], [-5.554, -2.136, 22.267], [-2.555, -3.037, 22.285], [-7.566, 1.704, 22.16], [-5.458, -7.042, 23.965], [-10.587, -2.344, 23.923], [-7.657, -3.091, 23.9], [-2.38, 1.589, 23.905], [-11.623, -4.832, 23.889], [-8.633, -5.772, 23.896], [-3.462, -1.062, 23.9], [-8.613, 3.878, 23.855], [-5.541, 2.678, 23.808], [-4.573, -3.99, 23.954], [-9.579, 0.716, 23.844], [-6.572, -0.245, 23.805]]}}, {"contact_face": "(001)", "contact_strains_percent": [-1.2, -6.6], "area_angstrom2": 68.5, "formula": "Al25In21P48Ru40Ta32", "electron_barrier_eV": 1.25, "hole_barrier_eV": 0.98, "interface_energy_J_per_m2": 0.41, "rough_electron_barriers_at_the_semiconductors_upper_and_lower_faces_from_the_field_in_its_middle_eV": [1.16, 1.33], "k_mesh": [6, 2, 1], "largest_force_eV_per_angstrom": 0.055, "relaxation_settled": true, "thickest_mixed_layer_angstrom": 0.0, "contact_atoms": 72, "contact_atoms_over_3.6_angstrom_from_the_semiconductors": 40, "structure_from_the_learned_potential": {"lattice_angstrom": [[0.0, 5.692, 0.0], [-12.035, 0.0, 0.0], [-3.909, -2.861, 45.898]], "species": ["Ta", "Ta", "Ta", "Ta", "Ta", "Ta", "Ta", "Ta", "Ru", "Ru", "Ru", "Ru", "Ru", "Ru", "Ru", "Ru", "P", "P", "P", "Al", "P", "Al", "Al", "Al", "In", "In", "P", "In", "P", "P", "P", "P", "Al", "P", "Al", "Al", "In", "In", "In", "P", "P", "P", "Al", "P", "Al", "P", "Al", "P", "In", "In", "In", "P", "P", "P", "Al", "P", "Al", "P", "Al", "P", "In", "In", "In", "P", "P", "P", "Al", "P", "Al", "P", "Al", "P", "In", "In", "In", "P", "P", "P", "Al", "P", "Al", "P", "Al", "P", "P", "P", "P", "In", "In", "In", "Al", "Al", "Al", "P", "P", "P", "P", "P", "P", "In", "In", "In", "Al", "Al", "Al", "P", "P", "P", "P", "P", "Ru", "Ru", "Ru", "Ru", "Ru", "Ru", "Ru", "Ru", "Ta", "Ta", "Ta", "Ta", "Ta", "Ta", "Ta", "Ta", "Ru", "Ru", "Ru", "Ru", "Ru", "Ru", "Ru", "Ru", "Ta", "Ta", "Ta", "Ta", "Ta", "Ta", "Ta", "Ta", "Ru", "Ru", "Ru", "Ru", "Ru", "Ru", "Ru", "Ru", "Ta", "Ta", "Ta", "Ta", "Ta", "Ta", "Ta", "Ta", "Ru", "Ru", "Ru", "Ru", "Ru", "Ru", "Ru", "Ru"], "cartesian_positions_angstrom": [[-3.011, 4.881, -17.635], [-6.288, 2.05, -17.713], [-6.286, 4.898, -17.713], [-2.993, 2.033, -17.608], [-11.821, 4.872, -17.643], [-11.81, 2.026, -17.648], [-9.057, 2.043, -17.686], [-9.06, 4.89, -17.646], [-4.614, 3.458, -16.025], [-1.459, 3.461, -15.984], [-4.608, 0.623, -15.983], [-1.463, 0.573, -15.962], [-7.527, 3.437, -15.646], [-10.483, 3.434, -15.639], [-10.493, 0.614, -15.61], [-7.5, 0.67, -15.605], [-0.119, 2.015, -14.667], [-5.974, 4.89, -14.677], [-5.868, 2.066, -14.571], [-2.986, 2.01, -14.533], [-9.057, 2.024, -14.427], [-3.118, 4.88, -14.4], [-0.08, 4.888, -14.269], [-8.96, 4.937, -14.133], [-5.95, 3.044, -12.129], [-2.022, 2.617, -12.077], [-3.831, 4.482, -12.055], [-9.991, 2.753, -11.983], [-0.048, 4.273, -11.961], [-8.109, 4.448, -11.935], [-6.003, 1.352, -10.148], [-10.058, 1.227, -9.994], [-3.993, 5.724, -10.062], [-1.976, 1.254, -9.962], [-0.02, 5.618, -10.012], [-8.009, 5.735, -9.993], [-6.001, 2.823, -8.059], [-10.019, 2.852, -8.024], [-2.019, 2.869, -8.014], [-4.028, 4.418, -8.044], [-7.998, 4.397, -8.016], [-12.028, 4.379, -7.993], [-8.024, 0.0, -6.018], [-10.03, 1.294, -6.018], [-4.012, 0.0, -6.018], [-6.018, 1.294, -6.018], [-12.035, 0.0, -6.018], [-2.006, 1.294, -6.018], [-10.03, 2.846, -4.012], [-6.018, 2.846, -4.012], [-2.006, 2.846, -4.012], [-8.024, 4.398, -4.012], [-4.012, 4.398, -4.012], [-12.035, 4.398, -4.012], [-8.024, 0.0, -2.006], [-10.03, 1.294, -2.006], [-4.012, 0.0, -2.006], [-6.018, 1.294, -2.006], [-12.035, 0.0, -2.006], [-2.006, 1.294, -2.006], [-10.03, 2.846, 0.0], [-6.018, 2.846, 0.0], [-2.006, 2.846, 0.0], [-8.024, 4.398, 0.0], [-4.012, 4.398, 0.0], [-12.035, 4.398, 0.0], [-8.024, 0.0, 2.006], [-10.03, 1.294, 2.006], [-4.012, 0.0, 2.006], [-6.018, 1.294, 2.006], [-12.035, 0.0, 2.006], [-2.006, 1.294, 2.006], [-10.03, 2.846, 4.012], [-6.018, 2.846, 4.012], [-2.006, 2.846, 4.012], [-8.024, 4.398, 4.012], [-4.012, 4.398, 4.012], [-12.035, 4.398, 4.012], [-8.024, 0.0, 6.018], [-10.03, 1.294, 6.018], [-4.012, 0.0, 6.018], [-6.018, 1.294, 6.018], [-12.035, 0.0, 6.018], [-2.006, 1.294, 6.018], [-4.005, 4.368, 7.986], [-12.026, 4.404, 8.041], [-8.057, 4.386, 8.007], [-6.029, 2.861, 8.01], [-1.992, 2.842, 8.039], [-10.053, 2.81, 8.06], [-3.997, 5.611, 9.993], [-8.034, 5.73, 9.97], [-12.059, 5.691, 10.059], [-5.986, 1.22, 9.96], [-2.032, 1.234, 10.02], [-10.052, 1.328, 10.145], [-4.005, 4.284, 11.942], [-7.908, 4.454, 11.913], [-0.196, 4.401, 12.027], [-6.063, 2.722, 11.957], [-2.057, 2.608, 12.14], [-10.055, 3.046, 12.096], [-7.012, 4.914, 14.115], [-0.857, 4.878, 14.308], [-3.892, 4.873, 14.246], [-6.911, 2.022, 14.407], [-0.983, 2.02, 14.603], [-9.987, 2.065, 14.499], [-3.876, 1.998, 14.54], [-9.964, 4.877, 14.607], [-8.466, 0.654, 15.595], [-5.479, 0.606, 15.591], [-11.405, 0.642, 15.773], [-2.433, 0.594, 15.834], [-5.478, 3.42, 15.63], [-2.438, 3.423, 15.89], [-8.441, 3.428, 15.646], [-11.397, 3.427, 15.882], [-4.139, 2.014, 17.593], [-6.94, 4.876, 17.644], [-0.903, 4.875, 17.581], [-4.152, 4.864, 17.611], [-6.934, 2.026, 17.672], [-0.904, 2.014, 17.603], [-9.73, 2.034, 17.673], [-9.734, 4.89, 17.667], [-5.403, 3.446, 19.573], [-2.439, 3.446, 19.134], [-11.453, 3.452, 19.197], [-8.477, 3.452, 19.597], [-5.402, 0.598, 19.575], [-2.436, 0.594, 19.158], [-11.458, 0.601, 19.229], [-8.479, 0.603, 19.598], [-3.68, 2.022, 21.152], [-0.927, 2.027, 21.17], [-10.193, 2.03, 21.187], [-6.929, 2.022, 21.164], [-3.682, 4.866, 21.148], [-0.929, 4.869, 21.173], [-10.195, 4.873, 21.186], [-6.928, 4.868, 21.166], [-5.404, 3.443, 22.725], [-2.451, 3.446, 23.138], [-11.422, 3.45, 23.151], [-8.459, 3.448, 22.73], [-5.404, 0.598, 22.725], [-2.451, 0.6, 23.138], [-11.422, 0.604, 23.15], [-8.459, 0.602, 22.73], [-4.176, 2.021, 24.706], [-0.926, 2.022, 24.698], [-9.688, 2.029, 24.708], [-6.933, 2.022, 24.709], [-4.176, 4.867, 24.705], [-0.925, 4.868, 24.701], [-9.689, 4.875, 24.708], [-6.932, 4.869, 24.709], [-5.411, 3.441, 26.705], [-2.45, 3.441, 26.288], [-11.431, 3.448, 26.276], [-8.446, 3.45, 26.713], [-5.408, 0.595, 26.71], [-2.449, 0.6, 26.288], [-11.43, 0.605, 26.275], [-8.446, 0.602, 26.713]]}, "structure_relaxed_in_r2scan": {"lattice_angstrom": [[0.0, 5.692, 0.0], [-12.035, 0.0, 0.0], [-3.991, -2.833, 45.864]], "species": ["Ta", "Ta", "Ta", "Ta", "Ta", "Ta", "Ta", "Ta", "Ru", "Ru", "Ru", "Ru", "Ru", "Ru", "Ru", "Ru", "P", "P", "P", "Al", "P", "Al", "Al", "Al", "In", "In", "P", "In", "P", "P", "P", "P", "Al", "P", "Al", "Al", "In", "In", "In", "P", "P", "P", "Al", "P", "Al", "P", "Al", "P", "In", "In", "In", "P", "P", "P", "Al", "P", "Al", "P", "Al", "P", "In", "In", "In", "P", "P", "P", "Al", "P", "Al", "P", "Al", "P", "In", "In", "In", "P", "P", "P", "Al", "P", "Al", "P", "Al", "P", "P", "P", "P", "In", "In", "In", "Al", "Al", "Al", "P", "P", "P", "P", "P", "P", "In", "In", "In", "Al", "Al", "Al", "P", "P", "P", "P", "P", "Ru", "Ru", "Ru", "Ru", "Ru", "Ru", "Ru", "Ru", "Ta", "Ta", "Ta", "Ta", "Ta", "Ta", "Ta", "Ta", "Ru", "Ru", "Ru", "Ru", "Ru", "Ru", "Ru", "Ru", "Ta", "Ta", "Ta", "Ta", "Ta", "Ta", "Ta", "Ta", "Ru", "Ru", "Ru", "Ru", "Ru", "Ru", "Ru", "Ru", "Ta", "Ta", "Ta", "Ta", "Ta", "Ta", "Ta", "Ta", "Ru", "Ru", "Ru", "Ru", "Ru", "Ru", "Ru", "Ru"], "cartesian_positions_angstrom": [[-2.939, 4.856, -17.649], [-6.192, 2.025, -17.688], [-6.153, 4.872, -17.688], [-2.922, 2.013, -17.599], [-11.784, 4.836, -17.676], [-11.79, 1.998, -17.626], [-9.003, 2.022, -17.705], [-8.971, 4.864, -17.657], [-4.529, 3.436, -15.988], [-1.413, 3.44, -15.94], [-4.527, 0.612, -15.956], [-1.418, 0.546, -15.937], [-7.458, 3.418, -15.641], [-10.432, 3.431, -15.62], [-10.42, 0.572, -15.655], [-7.43, 0.661, -15.621], [-0.016, 1.976, -14.688], [-5.91, 4.872, -14.687], [-5.78, 2.043, -14.556], [-2.928, 1.981, -14.474], [-8.997, 1.999, -14.45], [-3.06, 4.855, -14.384], [-0.047, 4.886, -14.246], [-8.885, 4.934, -14.143], [-5.962, 3.015, -12.093], [-2.126, 2.623, -12.029], [-3.893, 4.524, -12.06], [-10.037, 2.763, -12.0], [-0.09, 4.252, -11.954], [-8.12, 4.412, -11.944], [-6.035, 1.339, -10.127], [-10.084, 1.224, -10.023], [-4.02, 5.721, -10.039], [-2.007, 1.251, -9.938], [-0.049, 5.618, -10.016], [-8.041, 5.722, -10.001], [-6.029, 2.828, -8.055], [-10.038, 2.841, -8.042], [-2.032, 2.87, -8.007], [-4.048, 4.407, -8.032], [-8.026, 4.396, -8.019], [-12.041, 4.377, -7.994], [-8.024, 0.0, -6.018], [-10.03, 1.294, -6.018], [-4.012, 0.0, -6.018], [-6.018, 1.294, -6.018], [-12.035, 0.0, -6.018], [-2.006, 1.294, -6.018], [-10.03, 2.846, -4.012], [-6.018, 2.846, -4.012], [-2.006, 2.846, -4.012], [-8.024, 4.398, -4.012], [-4.012, 4.398, -4.012], [-12.035, 4.398, -4.012], [-8.024, 0.0, -2.006], [-10.03, 1.294, -2.006], [-4.012, 0.0, -2.006], [-6.018, 1.294, -2.006], [-12.035, 0.0, -2.006], [-2.006, 1.294, -2.006], [-10.03, 2.846, 0.0], [-6.018, 2.846, 0.0], [-2.006, 2.846, 0.0], [-8.024, 4.398, 0.0], [-4.012, 4.398, 0.0], [-12.035, 4.398, 0.0], [-8.024, 0.0, 2.006], [-10.03, 1.294, 2.006], [-4.012, 0.0, 2.006], [-6.018, 1.294, 2.006], [-12.035, 0.0, 2.006], [-2.006, 1.294, 2.006], [-10.03, 2.846, 4.012], [-6.018, 2.846, 4.012], [-2.006, 2.846, 4.012], [-8.024, 4.398, 4.012], [-4.012, 4.398, 4.012], [-12.035, 4.398, 4.012], [-8.024, 0.0, 6.018], [-10.03, 1.294, 6.018], [-4.012, 0.0, 6.018], [-6.018, 1.294, 6.018], [-12.035, 0.0, 6.018], [-2.006, 1.294, 6.018], [-3.993, 4.373, 7.992], [-12.006, 4.398, 8.031], [-8.029, 4.389, 8.014], [-6.009, 2.853, 8.026], [-1.979, 2.849, 8.032], [-10.024, 2.816, 8.057], [-3.972, 5.619, 10.003], [-7.994, 5.716, 9.99], [-12.027, 5.7, 10.033], [-5.96, 1.229, 9.991], [-2.001, 1.242, 10.009], [-10.013, 1.321, 10.13], [-3.962, 4.273, 11.943], [-7.881, 4.434, 11.938], [-0.112, 4.453, 12.026], [-6.011, 2.733, 11.984], [-1.939, 2.676, 12.066], [-10.02, 3.023, 12.076], [-7.061, 4.936, 14.142], [-0.879, 4.913, 14.284], [-3.898, 4.9, 14.235], [-6.954, 2.016, 14.428], [-0.984, 2.028, 14.542], [-10.016, 2.058, 14.504], [-3.936, 1.988, 14.56], [-10.0, 4.887, 14.614], [-8.501, 0.666, 15.626], [-5.511, 0.597, 15.637], [-11.454, 0.659, 15.775], [-2.433, 0.61, 15.802], [-5.498, 3.434, 15.62], [-2.442, 3.428, 15.816], [-8.477, 3.432, 15.655], [-11.461, 3.429, 15.816], [-4.108, 2.016, 17.558], [-6.981, 4.877, 17.683], [-0.933, 4.872, 17.581], [-4.152, 4.857, 17.622], [-6.955, 2.031, 17.687], [-0.946, 2.026, 17.594], [-9.799, 2.037, 17.629], [-9.8, 4.887, 17.641], [-5.426, 3.442, 19.509], [-2.458, 3.45, 19.15], [-11.47, 3.454, 19.192], [-8.482, 3.452, 19.531], [-5.426, 0.606, 19.512], [-2.458, 0.594, 19.148], [-11.469, 0.607, 19.189], [-8.481, 0.613, 19.532], [-3.718, 2.021, 21.123], [-0.942, 2.024, 21.162], [-10.178, 2.034, 21.145], [-6.944, 2.028, 21.145], [-3.738, 4.868, 21.14], [-0.951, 4.872, 21.151], [-10.178, 4.88, 21.149], [-6.947, 4.874, 21.136], [-5.424, 3.445, 22.724], [-2.46, 3.446, 23.1], [-11.447, 3.455, 23.1], [-8.479, 3.454, 22.721], [-5.425, 0.6, 22.73], [-2.46, 0.601, 23.104], [-11.45, 0.608, 23.099], [-8.481, 0.609, 22.72], [-4.158, 2.022, 24.673], [-0.933, 2.028, 24.688], [-9.738, 2.035, 24.684], [-6.961, 2.027, 24.684], [-4.163, 4.865, 24.684], [-0.938, 4.874, 24.691], [-9.751, 4.88, 24.689], [-6.964, 4.869, 24.674], [-5.425, 3.444, 26.646], [-2.464, 3.445, 26.305], [-11.45, 3.454, 26.312], [-8.462, 3.458, 26.668], [-5.426, 0.596, 26.638], [-2.465, 0.6, 26.306], [-11.446, 0.613, 26.31], [-8.461, 0.603, 26.66]]}}], "notes_on_the_results": {"notes": ["in 1 of its 4 cells the two crystals have mixed, so the interface isn't abrupt: the barrier there is that of the mixed layer found, and not of the contact's own crystal and face, and the interface energy includes the heat of that reaction, as far as this thin cell and short search let it go", "the search could add or remove atoms at the chemical potentials given, as if from a reservoir, and the interface energy includes what that gained; had the two crystals been their only source, with pure elements left over or the alloy's proportions shifted, the same cells would give 0.84 J/m², or less if those elements reacted in turn", "the learned potential has this contact's own cell up to 4% from r²SCAN's, so its choice of cells, and the strain energy that the interface energy rests on, are less sure"]}, "run_times": ["structure search with the learned potential PET-MAD, 8 runs (166 to 260 atoms): 776 to 1,213 s each on 16 vCPUs (AMD EPYC, Intel Xeon).", "r²SCAN relaxation in our DFT code, 3 runs (166 to 201 atoms): 915 to 2,065 s each on 16 vCPUs (Intel Xeon).", "r²SCAN single point in our DFT code (201 atoms): 1,503 s on 60 vCPUs (Intel Xeon).", "r²SCAN single point in our DFT code, 2 runs (166 to 183 atoms): 216 s each on 16 vCPUs (AMD EPYC, Intel Xeon).", "r²SCAN relaxation in our DFT code (260 atoms): 579 s on 60 vCPUs (AMD EPYC).", "r²SCAN single point in our DFT code (260 atoms): 470 s on 60 vCPUs (Intel Xeon)."]}